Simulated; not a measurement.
{"formula": "Mg0.631Zn0.369O", "space_group": "Fm-3m", "property": "random alloy", "of": {"alloy": "Mg1-xZnxO", "x": 0.369}, "method": {"name": "r²SCAN on a special quasirandom cell of 130 atoms, at 0 K and without the entropy of mixing; the gap is HSE06's without spin–orbit coupling, self-consistent on one k-point, plus what a dense mesh adds in the end members, and with degenerate band edges averaged", "program": "The DFT code, and icet 4.0 for the arrangement"}, "notes": ["The distances are means over each shared site's 6 nearest atoms.", "The formation energy is relative to hcp Mg, hcp Zn and O₂ molecules."], "caution": "Some of these results are doubtful; see the notes after them.", "values": {"band_gap_eV": 4.54, "band_gap_with_spin_orbit_eV": 4.53, "gap_type": null, "bowing_at_this_x_eV": null, "end_members_gaps_in_this_structure_eV": {"MgO": 6.54, "ZnO": 2.74}, "mixing_energy_meV_per_atom": -2.7, "interaction_parameter_eV_per_shared_site": -0.023, "formation_energy_eV_per_atom": -2.444, "density_g_per_cm3": 4.87, "volume_Å3_per_atom": 9.45, "volume_above_vegards_law_percent": 0.1, "mean_nearest_neighbour_distances_Å": {"Mg–O": 2.11, "Zn–O": 2.13}}, "structure": {"cell": {"a": 4.229}, "sites": [[{"Mg": 0.631, "Zn": 0.369}, "4a", 0, 0, 0], ["O", "4b", 0.5, 0.5, 0.5]], "relaxed_in": "r²SCAN", "starting_structure": "one between the relaxed MgO and ZnO, both begun in the structure of MgO, which is a measured one from the Crystallography Open Database"}, "ground_state": {"method": "r²SCAN", "program": "dft", "energy_above_hull_meV_per_atom": 35}, "notes_on_the_results": {"notes": ["The valence top has only 11% of its weight at L, unlike an end member's, so the gap counts as neither direct nor indirect. It may be narrower in a larger cell.", "The bowing has no value, since a band edge is unlike the end members'. Taken as they stand, the gaps would give 4.50 eV.", "That figure is of the gap from L to Γ, which is 7.26 eV in MgO and 2.74 in ZnO.", "Among measured and predicted phases the hull is of MgO (Fm-3m) and ZnO (P6_3mc), and lies 38 meV per atom below the end members in this structure, from which the mixing energy is taken.", "The structure is the supercell's average, in MgO's symmetry, and the atoms lie up to 0.05 Å from its sites. A learned potential took the relaxation's first steps, and DFT finished it."], "on_the_method": {"known_error": "In our tests on crystals other than halides to which it gave 4 to 6 eV, HSE06 missed 14 measured band gaps by 0.4 eV on average, nearly always too narrow, and 28 edges of absorption by as much, either way."}}, "run_times": {"this_property": ["r²SCAN single point, 7 runs (2 atoms): from 5 s (8×8×8 k-mesh, spin-polarised) to 7 s (520 k-points) on 4 vCPUs, summing to 40 s.", "r²SCAN relaxation, 4 runs (2 atoms): from 4 s (432 k-points, 5 steps) to 5 s (7×7×7 k-mesh, 2 steps) on 4 vCPUs, summing to 19 s.", "r²SCAN relaxation (130 atoms, 2×2×2 k-mesh, 4 steps): 1.8 min on 16 vCPUs (Intel Xeon).", "r²SCAN single point with band energies, 6 runs (2 atoms): from 3 s (8×8×8 k-mesh, bands at 2 k-points) to 6 s (432 k-points, bands at 5 k-points) on 4 vCPUs, summing to 28 s.", "r²SCAN single point with band energies (130 atoms, 1 k-point, bands at 5 k-points): 25 s on 16 vCPUs (AMD EPYC).", "The learned potential PET-MAD, first guess at the structure, which DFT may not use (2 atoms): 15 s on 4 vCPUs (AMD EPYC).", "The learned potential PET-MAD, relaxations of the shaken end members, with the choice of their supercell (130 atoms): 50 s on 4 vCPUs (AMD EPYC).", "HSE06 single point with band energies, 4 runs (2 atoms, bands at 2 k-points): from 5 s (7×7×7 k-mesh) to 8 s (432 k-points) on 16 vCPUs (AMD EPYC), summing to 25 s.", "icet and the learned potential PET-MAD, search for a special quasirandom structure, and its relaxation to start DFT from (130 atoms): 45 s on 4 vCPUs (AMD EPYC).", "r²SCAN+SOC single point with band energies, 2 runs (2 atoms, 65 k-points, bands at 2 k-points): 5 s each on 4 vCPUs (AMD EPYC).", "HSE06 single point with unfolded bands (130 atoms, 1 k-point, bands at 2 k-points): 20 min on 16 vCPUs (AMD EPYC).", "Together these used 6.2 vCPU-hours.", "Its runs, timed or not, include those on its pure end members."]}}